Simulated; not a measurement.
{"formula": "NaMnF3", "space_group": "Pnma", "property": "relaxed structure and ground state", "method": {"name": "BLYP", "program": "dft", "in_general": "The crystal is relaxed with density functional theory in a plane-wave PAW code, using BLYP, a GGA functional, with spin. DFT starts from a learned potential's guess (PET-MAD or PET-OMat) where that lies near the starting structure, and from the starting structure too where the guess goes far. A few collinear magnetic orders are tried wherever a moment survives, and the relaxation keeps the starting symmetry unless such an order lowers it. All this is at 0 K, for perfectly ordered crystals, without zero-point energy, spin–orbit coupling, a Hubbard U or long-range dispersion forces."}, "structure": {"cell": {"a": 5.836, "b": 8.16, "c": 5.636}, "sites": [["Na", "4c", 0.0534, 0.25, 0.5144], ["Mn", "4a", 0, 0, 0], ["F", "4c", 0.4475, 0.25, 0.3836], ["F", "8d", 0.1976, 0.5619, 0.306]], "relaxed_in": "BLYP", "starting_structure": "a measured one from the Crystallography Open Database", "before_relaxation": {"space_group": "Pnma", "cell": {"a": 5.747, "b": 8.004, "c": 5.548}, "sites": [["Na", "4c", 0.0532, 0.25, 0.4926], ["Mn", "4a", 0, 0, 0], ["F", "4c", 0.4466, 0.25, 0.3792], ["F", "8d", 0.1935, 0.5578, 0.3124]]}}, "values": {"volume_Å3_per_atom": 13.42, "density_g_per_cm3": 3.34, "formation_energy_eV_per_atom": -2.66, "band_gap_eV": 2.25, "least_direct_gap_eV": 2.38, "magnetic_order": "antiferromagnetic", "net_spin_moment_μB_per_formula_unit": 0.0, "largest_atomic_spin_moment_μB": 4.16}, "measured": ["Measured at an unlisted temperature: a = 5.747 Å, b = 8.004 Å and c = 5.548 Å (Ricerca Scientifica 39, 21, 1969; COD 1527946). The relaxed volume is 5.2% larger. In the measured cell, the relaxed fractional coordinates put every atom within 0.13 Å of its measured place."], "notes_on_the_results": {"notes": ["Relaxed NaMnF₃: space group Pnma, 20 atoms in the primitive cell, 13.42 Å³ per atom, 3.34 g/cm³", "Neighbours: Na has 8 F at 2.33 to 2.93 Å [1 more F at 3.45 Å]. Mn has 6 F (4 at 2.14 and 2 at 2.16 Å) [MnF₆ octahedron, angles 87 to 93°]. F1 has 2 Mn at 2.16 Å and 2 Na at 2.33 and 2.42 Å. F2 has 2 Mn at 2.14 Å (143° apart) and 3 Na (1 at 2.35, 1 at 2.68 and 1 at 2.93 Å). The shortest Na–Mn distance is 3.31 Å and Na–Na 3.95 Å.", "Formation energy: −2.660 eV per atom, from bcc Na (space group Im-3m), α-Mn (space group I-43m, taken as ferrimagnetic, unlike the real metal) and F₂ molecules.", "Magnetism: antiferromagnetic, with no net moment. Spins are opposed in all of the Mn–Mn pairs at 4.06 Å and in all at 4.08 Å. The spins form alternating (110) layers, 2.4 Å apart. The pairs that F bridges at over 140° are Mn–F–Mn at 4.06 Å (143°) and 4.08 Å (141°), all opposed. The moments within atomic spheres, whose radii are about 0.4 of each atom's shortest bond and so grow with it, are Mn ±4.16 μB.", "This is the lowest state found from 17 collinear starts. On the structure relaxed from parallel spins, rougher runs with fewer k-points give the states these energies in meV per Mn, by the share of Mn–Mn pairs that are opposed: this order (all at 4.06 Å, all at 4.09 Å and none at 5.65 Å), −62; all at 4.06 Å, half at 4.09 Å and none at 5.65 Å, −53; all at 4.06 Å, none at 4.09 Å and none at 5.65 Å, −44; half at 4.06 Å, all at 4.09 Å and none at 5.65 Å, −41; parallel, 0. With each relaxed and with the full k-points, this state lies 63 meV per Mn below parallel spins. The list leaves out further states, from −41 up.", "Band gap (BLYP): 2.25 eV, indirect, from the zone-boundary point k = (0, 0.5, 0.5) to Γ. The least direct gap is 2.38 eV, at Γ. Here k is in the reciprocal axes of the conventional cell."]}, "run_times": {"this_calculation": ["BLYP single point, 21 runs (spin-polarised): from 6 s (20 atoms, 24 k-points, light settings) to 38 s (20 atoms, 150 k-points) on 4 vCPUs, summing to 6.7 min.", "BLYP single point (20 atoms, 150 k-points, spin-polarised): 15 s on 16 vCPUs (AMD EPYC).", "BLYP relaxation, 2 runs (20 atoms, 36 k-points, spin-polarised): 6 s (6 steps) and 8 s (7 steps) on 16 vCPUs.", "BLYP single point with band energies, 3 runs (20 atoms, 150 k-points, spin-polarised): from 10 s (bands at 10 k-points) to 17 s (bands at 20 k-points) on 16 vCPUs, summing to 39 s.", "Together these used 45 vCPU-minutes."]}}